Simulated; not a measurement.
{"formula": "PtAg6Au5", "space_group": "C2/m", "property": "optical response and colour of a metal", "method": {"name": "r²SCAN", "program": "dft", "known_error": "In our tests on 21 metals, its reflectance near 633 nm missed the measured one by 4 percentage points in the median, but by 19 to 28 in copper, TiN and AuAl₂, and in an earlier test by 38 in VN."}, "notes": ["The spectrum is that of independent particles, without local fields or spin–orbit coupling. The free electrons' damping isn't calculated, but taken as 0.1 eV. The transitions between bands are smeared by 0.1 eV, and their lifetimes, which would smooth peaks and dips, are left out.", "A reflectance is a flat surface's at normal incidence, and the colour is that of its mirror reflection in daylight. They and ε are means over polarisations. The film is free-standing and has that mean ε, and the sunlight is AM1.5G. The sphere is far smaller than the wavelength, and a value for a range is a mean over photon energy.", "r²SCAN puts the filled d bands of Ag and Au too high, so any transitions from them begin too low, in a true metal by some tenths of an eV.", "The lowest plasmon is taken as the first energy at which ε₁ rises through zero with an ε₂ under 2, or under 5 if that zero is sharp."], "structure": {"cell": {"a": 9.68, "b": 8.742, "c": 4.95, "beta": 100.93}, "sites": [["Pt", "2a", 0, 0, 0], ["Ag", "4i", 0.2495, 0, 0.7539], ["Ag", "8j", 0.2486, 0.1653, 0.25], ["Au", "2d", 0, 0.5, 0.5], ["Au", "4g", 0, 0.3304, 0], ["Au", "4h", 0, 0.1646, 0.5]], "relaxed_in": "r²SCAN", "starting_structure": "a calculated one from the Alexandria database"}, "values": {"unscreened_plasma_energy_of_free_electrons_eV": 7.22, "least_unscreened_plasma_energy_over_polarisations_eV": 6.82, "polarisation_of_plasmon_and_onset": "in the direction in which the crystal conducts best", "lowest_plasmon_eV": null, "interband_onset_eV": null, "reflectance_percent": {"450 nm": 50, "550 nm": 63, "633 nm": 72, "650 nm": 73}, "permittivity_at_633_nm": {"ε1": -10, "ε2": 7.6}, "interband_ε2": {"0.5 eV": 94, "0.75 eV": 26, "1 eV": 9.8, "1.25 eV": 5.9, "1.5 eV": 5.2, "2 eV": 7.0, "3 eV": 6.2, "5 eV": 4.7}, "plasmonic_quality_−ε1/ε2_at_633_nm": 1.3, "colour_CIELAB": {"L*": 84, "a*": 1, "b*": 12, "C*": 12}, "sunlight_absorbed_by_an_opaque_piece_percent": 23, "daylight_through_a_10_nm_film_percent": 44, "width_of_hyperbolic_range_eV": 0.0, "absorption_of_a_small_sphere_in_water_um2_per_um3": {"400 to 700 nm": 33, "700 to 1350 nm": 2.4}, "mean_interband_ε2_from_800_to_2500_nm": 21}, "ground_state": {"method": "r²SCAN", "program": "dft", "energy_above_hull_meV_per_atom": 24, "magnetic_order": "none"}, "notes_on_the_results": {"notes": ["The free electrons' plasma energy is 7.22 eV (7.9 nearly perpendicular to the ab plane, 6.9 along b and 6.8 at 5° from a). The plasmon is given for light polarised in the direction in which the crystal conducts best. That polarisation's ε₁ first rises through zero at 6.34 eV, but with an ε₂ of 3.5 that is too damped to count as a plasmon. With such a loss a zero counts only if its width is under a fifth of its energy, and this one's width is more than that energy. That polarisation has no plasmon up to 24 eV.", "Up to 8 eV, the mean ε₂ of the transitions between bands has a local peak of 7.0 at 2.2 eV. For light polarised in the direction in which the crystal conducts best, the ε₂ of the transitions between bands is already over 1 at 0.3 eV, the lowest energy that is looked at, so no onset is given.", "At 633 nm, depending on the polarisation, the reflectance runs from 68 to 75%, a contrast of 7 points.", "The absorption of a small sphere of it in water has no strong, clear peak between 0.5 and 5 eV, but rises to 87 μm² per μm³ by 5 eV. The sphere's plasmon needs ε₁ near −3.5 and a small ε₂.", "From 6.15 eV to 6.38 eV, ε₁ is negative for one polarisation and positive for another. But to count as hyperbolic it has to be larger in size than ε₂ in both, and no such range is 0.05 eV wide. Within that stretch it comes nearest at 6.23 eV, where ε is −0.12 + 3.6i at 7° from c and 0.11 + 3.2i nearly perpendicular to the bc plane."]}, "run_times": {"this_property": ["r²SCAN single point with independent-particle optics (12 atoms, 324 k-points, 182 bands, k·p interpolation between the k-points): 92 s on 16 vCPUs (Intel Xeon)."]}}